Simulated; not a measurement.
{"formula": "TlGd(CO3)2", "space_group": "C2/c", "property": "Mössbauer parameters", "of": {"nucleus": "155Gd"}, "method": {"name": "r²SCAN", "program": "dft", "known_error": "In our tests its isomer shifts missed 17 measured ones by 0.02 mm/s on average, of a range of 0.7."}, "notes": ["The parameters are for atoms at rest. Velocities are for the γ ray of 86.5 keV. The coupling is eQVzz, for the ground level's tabulated quadrupole moment Q of +1270 mb (Stone, IAEA, INDC(NDS)-0833, 2021).", "The isomer shift is against a source in SmPd₃, from the density at the nucleus by a straight line that is fitted to the measured shifts of 17 sites. Thirteen of those sites are in closely related silicides, and none is in an oxide. In our tests on three metals, Vzz was 0.4 to 1.6 times the measured one.", "Spin–orbit coupling is left out, which can move the gradients at and beside Tl and Gd. In our tests it moved some heavy elements' by next to nothing, and Bi's in Bi₂Se₃ by over half.", "The gradients are those of the magnetic state, whose order, uneven filling of the orbitals or slight distortion can give a site a gradient or an asymmetry that the structure's symmetry forbids.", "The remaining notes are on the crystal's structure and ground state.", "The gap in r²SCAN is typically 20 to 30% too narrow, by our tests.", "With spin–orbit coupling a gap in r²SCAN is usually too narrow, so it needn't be nearer the real one than the gap without.", "r²SCAN can choose the wrong magnetic order, or give one to a crystal that really has none."], "caution": "The crystal's structure or ground state is in some doubt; see the notes after the results.", "values": {"sites": {"Gd": {"isomer_shift_mm_per_s": 0.61, "quadrupole_coupling_mm_per_s": -4.41, "Vzz_1e21_V_per_m2": -10.0, "asymmetry": 0.8, "Vzz_axis": "at 65° to its shortest bond (to O)"}}}, "structure": {"cell": {"a": 8.849, "b": 9.452, "c": 7.11, "beta": 111.29}, "sites": [["Tl", "4e", 0, 0.1092, 0.25], ["Gd", "4e", 0, 0.5992, 0.25], ["C", "8f", 0.2273, 0.3779, 0.2519], ["O", "8f", 0.0854, 0.3812, 0.1062], ["O", "8f", 0.1719, 0.22, 0.7342], ["O", "8f", 0.2433, 0.0211, 0.6186]], "relaxed_in": "r²SCAN", "starting_structure": "a guess, made by putting other elements into another crystal's structure, and relaxing or resizing it with learned potentials"}, "ground_state": {"method": "r²SCAN", "program": "dft", "energy_above_hull_meV_per_atom": 0, "magnetic_order": "antiferromagnetic", "kind_of_order_is_decided_in_this_method": false}, "notes_on_the_results": {"notes": ["No hyperfine field is given, since in our tests at Eu and Gd its contact part was 3 to 8 times the whole measured field.", "The remaining notes are on the crystal's structure and ground state.", "The magnetic order is undecided, since the lowest states are too close to rank with confidence."]}, "run_times": {"this_property": ["r²SCAN single point with electric field gradients (20 atoms, 144 k-points, spin-polarised): 51 s on 16 vCPUs (Intel Xeon)."]}}